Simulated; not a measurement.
{"formula": "YTa3O9", "space_group": "P1", "property": "orbital make-up of the electronic states", "method": {"name": "r²SCAN, with Löwdin's projections of the states", "program": "our DFT code", "known_error": "In our tests on 61 crystals, our DFT code and VASP agreed within 0.05 eV on a centre and 1 point on a share nine times in ten, but another choice of orbitals often changes a share by 10 to 60% of itself, and typically moves a centre by 0.1 eV, or by 0.3 for an early metal's d and 0.7 for a metal's p."}, "notes": ["Our DFT code projects the states on free atoms' orbitals, made orthogonal by Löwdin's method, and our own script averages over energy, so counts and shares are approximate.", "A shell's centre is the mean energy of the middle 80% of its filled states, over all its element's atoms, and its marks are the means around their 10% and 90% points. Its count includes its share of the bonds, so a formally empty shell has one too.", "What a shell has below the lowest energy that is counted, as in the 2s bands of N, O and F, is left out, so its count can be short.", "Energies are from the valence-band top, and states are counted down to −12 eV. A shell may have gaps between its marks, so its centre is a mean and needn't be a level. Weight in a distant band can pull a mark far out, and the centre too.", "The shares of the highest filled and the lowest empty state are means over any states that are degenerate with them. Those within 0.3 eV can differ, since a flatter band nearby can outweigh that state.", "The rest of the states lies in shells that aren't named, such as most elements' outer s, or in no orbital, as between the atoms. Most metals' empty p shells aren't projected on, so their neighbours' counts and shares take in part of that weight.", "The d shell of Y is wide enough to take in part of the neighbours' states, so its weight in the filled states can be too high.", "These states are calculated without spin–orbit coupling, which would split Ta 5d.", "The remaining notes are on the crystal's structure and ground state.", "In a wide-gap oxide of Ti, V, Nb, Ta, Mo or W, the gap in r²SCAN is typically 0 to 15% below the measured edge of absorption, by our tests."], "caution": "The crystal's structure or ground state is in some doubt; see the notes after the results.", "structure": {"cell": {"a": 5.415, "b": 8.756, "c": 8.772, "alpha": 66.19, "beta": 72.02, "gamma": 71.57}, "sites": [["Y", "1a", 0, 0, 0], ["Y", "1a", 0.3421, 0.3256, 1.0008], ["Ta", "1a", 0.1089, 0.5557, 0.2487], ["Ta", "1a", 0.2785, 0.724, 0.7469], ["Ta", "1a", 0.4322, 0.8736, 0.2598], ["Ta", "1a", 0.5997, 0.0456, 0.7484], ["Ta", "1a", 0.7727, 0.2153, 0.2638], ["Ta", "1a", 0.9429, 0.3948, 0.7307], ["O", "1a", 0.1332, 0.5353, 0.7431], ["O", "1a", 0.0673, 0.0091, 0.2598], ["O", "1a", 0.1786, 0.6123, 0.9994], ["O", "1a", 0.238, 0.189, 0.739], ["O", "1a", 0.3239, 0.6844, 0.2572], ["O", "1a", 0.3759, 0.8032, 0.5004], ["O", "1a", 0.4893, 0.8535, 0.7583], ["O", "1a", 0.4542, 0.3811, 0.2174], ["O", "1a", 0.4352, 0.9721, 1.0018], ["O", "1a", 0.5906, 0.522, 0.7896], ["O", "1a", 0.5868, 0.0818, 0.1895], ["O", "1a", 0.6915, 0.1351, 0.5046], ["O", "1a", 0.7127, 0.206, 0.8135], ["O", "1a", 0.8184, 0.7601, 0.2082], ["O", "1a", 0.9471, 0.2728, 0.9987], ["O", "1a", 0.9603, 0.9005, 0.7839], ["O", "1a", 0.9826, 0.361, 0.2417], ["O", "1a", 0.9738, 0.469, 0.4933]], "relaxed_in": "r²SCAN", "starting_structure": "a calculated one from the Materials Project"}, "values": {"filled_shells": {"Y 4d": {"electrons_per_atom": 1.1, "centre_eV": -2.8, "lower_mark_eV": -4.9, "upper_mark_eV": -0.8}, "Ta 5d": {"electrons_per_atom": 2.3, "centre_eV": -3.82, "lower_mark_eV": -5.3, "upper_mark_eV": -1.9}, "O 2p": {"electrons_per_atom": 4.9, "centre_eV": -2.36, "lower_mark_eV": -4.8, "upper_mark_eV": -0.5}}, "shares_within_0.3_eV_of_the_valence_band_top_percent": {"O 2p": 96, "Ta 5d": 1, "Y 4d": 1, "the rest": 1}, "shares_within_0.3_eV_of_the_conduction_band_bottom_percent": {"Ta 5d": 89, "O 2p": 7, "Y 4d": 1, "the rest": 3}, "shares_of_the_highest_filled_state_percent": {"O 2p": 97, "Ta 5d": 1, "Y 4d": 1, "the rest": 1}, "shares_of_the_lowest_empty_state_percent": {"Ta 5d": 94, "O 2p": 3, "Y 4d": 1, "the rest": 2}}, "ground_state": {"method": "r²SCAN", "program": "our DFT code", "energy_above_hull_meV_per_atom": 46, "magnetic_order": "none"}, "notes_on_the_results": {"notes": ["The remaining notes are on the crystal's structure and ground state.", "The crystal's relaxation moved far from the starting structure.", "Another structure of this formula, one from the Materials Project in space group P2_1/m, lies 45 meV per atom below the crystal."]}, "run_times": {"this_property": ["Our DFT code, r²SCAN single point with density of states (26 atoms, 80 k-points, 539-point k-mesh for the density of states): 2.2 min on 16 vCPUs (AMD EPYC)."]}}